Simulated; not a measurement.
{"material": "ZrRu₂ on AlN(0001)", "family": "contacts to nitride semiconductors", "design": {"semiconductor": "AlN", "face": "(0001)", "contact": "ZrRu2"}, "name": "ZrRu₂ on AlN(0001)", "semiconductor": "AlN", "semiconductor_face": "(0001)", "contact": "ZrRu2", "contact_structure": "relaxed from COD 1539261", "contact_space_group": "P6_3/mmc", "spin": "none, so any magnetic order is left out", "terminating_element": null, "segregated_element": null, "method": "Periodic cells of alternating semiconductor and contact, each with two interfaces and its own orientation of the contact, which takes the strain. The learned potential PET-MAD chose each cell's endings and arrangement. Our DFT code then relaxed all but the semiconductor's middle in r²SCAN (PAW, 480 eV). A barrier joins r²SCAN's Fermi level to the bulk's HSE06 band edges through the electrostatic potential in that middle, with spin–orbit coupling in the valence edge. It is the named face's, and the interface energy is the mean of that face's and the opposite one's. The interface energy is against the bulk semiconductor and the strained contact, whose strain energy is the learned potential's, at the chemical potentials given, which are in the middle of any range that is left free, and against the pure element for any added atoms. That with no reservoir has each cell at the potentials that favour it least, of those that the two crystals allow. A relaxation has settled once its forces are under 0.12 eV/Å and the next step promises under 0.03 eV, or once they are under 0.35 eV/Å and two steps have gained under 0.03 eV.", "check_against_measurements": {"summary": "This method failed its comparison with measurements on such contacts. Against published electron barriers of 13 contacts on GaN and AlN, it was 1.16 eV off (root mean square), though studies of n-type and p-type layers differ by more than that among themselves. Within one study, the difference between two contacts was 1.00 eV off, which is worse than the 0.42 eV of predicting none. AlGaN₂, BN, most compounds and interface energies are unchecked. That comparison came before the search was made to favour stoichiometric faces, and a rerun of most of its cases was still worse than predicting none. The calculated gaps of GaN and AlN are 3.15 and 5.61 eV, against a measured 3.43 (Liu et al., MRS Proceedings) and 6.02 (Physical Review B 82, 075208, 2010). So these values are this method's, and aren't known to be a real contact's.", "properties": {}}, "notes": ["with one cell, the barrier is that of the arrangement found, and another search could give a different one", "on this polar face the barrier is rough, as the potential's slope in the semiconductor's middle is followed in a straight line to the face", "every interface is clean and at 0 K; the search lets the outer 3 to 4 Å of each crystal mix, which for a reactive metal can take up most or all of the contact, as that may be only 11 Å thick", "the search is short and can miss the lowest arrangement, and the barriers have no image lowering or band bending", "the k-mesh is shifted to leave out the zone's centre, so states at a band's very edge aren't sampled; a negative barrier means that the Fermi level lies in the band, and its size is rough", "VASP supplied the band edges' small steps from the k-mesh to the true extrema, and the spin–orbit shift", "in choosing the cells, any more or less N than a stoichiometric face has was priced at whichever end of the semiconductor's range of chemical potentials favours it least", "the search could add or remove outer atoms, so the element that meets the contact needn't be the one that usually ends this face"], "electron_barrier_eV": 3.12, "hole_barrier_eV": 2.49, "hse06_band_gap_eV": 5.61, "interface_energy_J_per_m2": 1.43, "interface_energy_with_no_reservoir_J_per_m2": 2.01, "values_are": "means over the cells", "cells_without_a_result": 0, "barrier_standard_error_eV": 0.27, "barrier_standard_error_is": "from the 0.27 eV by which such a contact's cells usually scatter", "chemical_potentials_against_the_elements_eV": {"Al": -1.63, "N": -1.63, "Zr": -0.61, "Ru": -0.3}, "cells": [{"contact_face": "(0001)", "contact_strains_percent": [4.7, 4.7], "area_angstrom2": 25.1, "formula": "Al27N27Ru16Zr11", "electron_barrier_eV": 3.12, "hole_barrier_eV": 2.49, "interface_energy_J_per_m2": 1.43, "rough_electron_barrier_at_the_opposite_face_eV": 0.73, "k_mesh": [6, 6, 1], "largest_force_eV_per_angstrom": 0.068, "relaxation_settled": true, "thickest_mixed_layer_angstrom": 0.0, "contact_atoms": 27, "contact_atoms_over_3.6_angstrom_from_the_semiconductors": 21, "structure_from_the_learned_potential": {"lattice_angstrom": [[0.0, 5.38, 0.0], [-4.659, -2.69, 0.0], [1.549, -0.893, 41.103]], "species": ["Ru", "Ru", "Ru", "Zr", "Zr", "Zr", "N", "N", "N", "Al", "Al", "Al", "N", "N", "N", "Al", "Al", "Al", "N", "N", "N", "Al", "Al", "Al", "N", "N", "N", "Al", "Al", "Al", "N", "N", "N", "Al", "Al", "Al", "N", "N", "N", "Al", "Al", "Al", "N", "N", "N", "Al", "Al", "Al", "N", "N", "N", "Al", "Al", "Al", "N", "N", "N", "Al", "Al", "Al", "Ru", "Zr", "Zr", "Ru", "Ru", "Ru", "Zr", "Ru", "Zr", "Ru", "Ru", "Ru", "Zr", "Ru", "Zr", "Ru", "Ru", "Ru", "Zr", "Ru", "Zr"], "cartesian_positions_angstrom": [[-3.097, 0.719, -14.263], [-0.637, -0.351, -14.26], [-0.939, 2.315, -14.259], [-3.106, 3.585, -12.72], [-4.656, 0.892, -12.045], [-1.55, 0.894, -12.013], [-3.104, 0.028, -10.351], [-1.528, 2.673, -10.352], [-0.025, -0.015, -10.351], [-4.621, -0.917, -9.657], [-1.586, 4.459, -9.656], [-3.107, 1.833, -9.657], [-4.654, -0.9, -7.803], [-1.558, -0.9, -7.803], [-3.106, 1.798, -7.803], [-0.003, -0.002, -7.158], [-3.106, 0.002, -7.158], [-1.551, 2.688, -7.158], [-3.106, 0.001, -5.292], [-0.002, -0.002, -5.292], [-1.552, 2.688, -5.292], [0.001, 1.792, -4.662], [-1.554, 4.482, -4.662], [-3.106, 1.794, -4.662], [0.0, 1.793, -2.781], [-1.553, 4.483, -2.781], [-3.106, 1.793, -2.781], [-3.106, 0.0, -2.193], [0.0, 0.0, -2.193], [-1.553, 2.69, -2.193], [-3.106, 0.0, -0.294], [0.0, 0.0, -0.294], [-1.553, 2.69, -0.294], [0.0, 1.793, 0.294], [-1.553, 4.483, 0.294], [-3.106, 1.793, 0.294], [0.0, 1.793, 2.193], [-1.553, 4.483, 2.193], [-3.106, 1.793, 2.193], [-3.106, 0.0, 2.781], [0.0, 0.0, 2.781], [-1.553, 2.69, 2.781], [-3.105, 0.0, 4.699], [-0.0, 0.0, 4.696], [-1.553, 2.689, 4.68], [-0.008, 1.797, 5.26], [-1.551, 4.474, 5.26], [-3.099, 1.799, 5.26], [-3.091, 1.805, 7.179], [-0.016, 1.8, 7.179], [-1.55, 4.467, 7.179], [-3.106, 0.001, 7.691], [0.001, 5.38, 7.713], [-1.552, 2.691, 7.796], [-3.107, -0.0, 9.593], [-0.0, 0.001, 9.617], [-1.554, 2.69, 9.801], [-3.186, 1.739, 10.255], [-1.56, -0.802, 10.255], [-4.574, -0.937, 10.258], [-3.107, -0.003, 12.346], [-1.556, 2.691, 12.407], [-0.004, 0.004, 13.049], [-4.643, 0.054, 14.557], [-2.396, -1.359, 14.562], [-2.299, 1.295, 14.56], [-0.012, 5.375, 16.076], [-3.116, -0.002, 16.667], [-1.563, 2.685, 17.103], [-3.922, 1.4, 18.673], [-1.495, -0.006, 18.676], [-3.928, -1.41, 18.674], [-1.559, 2.69, 20.186], [-3.112, 0.001, 20.717], [-0.006, 5.379, 21.264], [-0.079, 2.688, 22.756], [-2.305, 3.98, 22.757], [-2.312, 1.402, 22.755], [-0.012, 5.382, 24.364], [-3.117, 0.008, 24.773], [-1.563, 2.692, 25.337]]}, "structure_relaxed_in_r2scan": {"lattice_angstrom": [[0.0, 5.38, 0.0], [-4.659, -2.69, 0.0], [1.534, -0.905, 41.113]], "species": ["Ru", "Ru", "Ru", "Zr", "Zr", "Zr", "N", "N", "N", "Al", "Al", "Al", "N", "N", "N", "Al", "Al", "Al", "N", "N", "N", "Al", "Al", "Al", "N", "N", "N", "Al", "Al", "Al", "N", "N", "N", "Al", "Al", "Al", "N", "N", "N", "Al", "Al", "Al", "N", "N", "N", "Al", "Al", "Al", "N", "N", "N", "Al", "Al", "Al", "N", "N", "N", "Al", "Al", "Al", "Ru", "Zr", "Zr", "Ru", "Ru", "Ru", "Zr", "Ru", "Zr", "Ru", "Ru", "Ru", "Zr", "Ru", "Zr", "Ru", "Ru", "Ru", "Zr", "Ru", "Zr"], "cartesian_positions_angstrom": [[-3.095, 0.819, -14.232], [-0.695, -0.39, -14.234], [-0.847, 2.277, -14.236], [-3.106, 3.591, -12.351], [-4.662, 0.896, -12.038], [-1.551, 0.896, -12.028], [-3.106, 0.006, -10.29], [-1.548, 2.688, -10.289], [-0.005, -0.005, -10.29], [-4.64, -0.907, -9.654], [-1.571, 4.472, -9.653], [-3.106, 1.814, -9.653], [-4.657, -0.898, -7.767], [-1.555, -0.898, -7.766], [-3.106, 1.795, -7.767], [-0.001, -0.001, -7.167], [-3.106, 0.002, -7.167], [-1.551, 2.689, -7.168], [-3.106, 0.0, -5.276], [-0.001, -0.0, -5.276], [-1.552, 2.689, -5.276], [0.0, 1.793, -4.673], [-1.553, 4.483, -4.673], [-3.106, 1.794, -4.673], [0.0, 1.793, -2.781], [-1.553, 4.483, -2.781], [-3.106, 1.793, -2.781], [-3.106, 0.0, -2.193], [0.0, 0.0, -2.193], [-1.553, 2.69, -2.193], [-3.106, 0.0, -0.294], [0.0, 0.0, -0.294], [-1.553, 2.69, -0.294], [0.0, 1.793, 0.294], [-1.553, 4.483, 0.294], [-3.106, 1.793, 0.294], [0.0, 1.793, 2.193], [-1.553, 4.483, 2.193], [-3.106, 1.793, 2.193], [-3.106, 0.0, 2.781], [0.0, 0.0, 2.781], [-1.553, 2.69, 2.781], [-3.106, 0.0, 4.687], [-0.0, 0.0, 4.672], [-1.553, 2.69, 4.658], [-0.015, 1.793, 5.279], [-1.546, 4.471, 5.279], [-3.099, 1.807, 5.279], [-3.092, 1.817, 7.17], [-0.028, 1.795, 7.17], [-1.541, 4.46, 7.17], [-3.106, 0.001, 7.69], [-0.001, 5.381, 7.771], [-1.554, 2.69, 7.86], [-3.106, 0.001, 9.523], [-0.001, 0.001, 9.658], [-1.554, 2.69, 9.85], [-3.19, 1.694, 10.319], [-1.599, -0.774, 10.32], [-4.531, -0.917, 10.321], [-3.11, -0.001, 12.56], [-1.554, 2.693, 12.494], [-0.001, 0.002, 13.14], [-4.648, 0.064, 14.71], [-2.397, -1.364, 14.708], [-2.284, 1.298, 14.714], [-0.003, 5.377, 16.207], [-3.112, -0.006, 16.823], [-1.557, 2.696, 17.222], [-3.934, 1.42, 18.802], [-1.482, 0.01, 18.796], [-3.921, -1.409, 18.807], [-1.557, 2.673, 20.272], [-3.108, -0.022, 20.851], [-0.005, 5.36, 21.371], [-0.103, 2.67, 22.857], [-2.283, 3.955, 22.861], [-2.295, 1.435, 22.855], [-0.009, 5.368, 24.466], [-3.112, -0.002, 24.805], [-1.56, 2.687, 25.536]]}}], "notes_on_the_results": {"notes": ["the search could add or remove atoms at the chemical potentials given, as if from a reservoir, and the interface energy includes what that gained; had the two crystals been their only source, with pure elements left over, the same cells would give 2.01 J/m², or less if those elements reacted in turn"]}, "run_times": ["structure search with the learned potential PET-MAD (81 atoms): 449 s on 16 vCPUs (AMD EPYC).", "r²SCAN relaxation in our DFT code (81 atoms): 463 s on 16 vCPUs (Intel Xeon).", "r²SCAN single point in our DFT code (81 atoms): 558 s on 16 vCPUs (Intel Xeon)."]}